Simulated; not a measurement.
{"formula": "KNaThBr6", "space_group": "P-31c", "property": "band gap", "method": {"name": "HSE06, without phonons or spin–orbit coupling, but for the values that name the coupling", "program": "dft"}, "notes": ["The change that spin–orbit coupling makes to the gap is from HSE06 made self-consistent with it.", "Coordinates of k are in the reciprocal axes of the conventional cell."], "values": {"band_gap_eV": 5.68, "gap_type": "direct", "valence_top_at": "M", "conduction_bottom_at": "M", "least_direct_gap_eV": 5.68, "band_gap_with_spin_orbit_eV": 5.53, "least_direct_gap_with_spin_orbit_eV": 5.53}, "structure": {"cell": {"a": 7.454, "c": 13.605}, "sites": [["K", "2b", 0, 0, 0], ["Na", "2c", "1/3", "2/3", 0.25], ["Th", "2d", "2/3", "1/3", 0.25], ["Br", "12i", 0.009, 0.3682, 0.6296]], "relaxed_in": "r²SCAN+rVV10", "starting_structure": "a calculated one from the Alexandria database"}, "ground_state": {"method": "r²SCAN+rVV10", "program": "dft", "energy_above_hull_meV_per_atom": 21, "band_gap_eV": 4.54, "band_gap_with_spin_orbit_eV": 4.37, "magnetic_order": "none"}, "notes_on_the_results": {"notes": ["The valence bands are as high at a point near k = (0.2, 0.2, 0), to within 0.01 eV."], "on_the_method": {"known_error": "In our tests on ten ionic halides to which it gave 4 to 6 eV, HSE06 was 1.1 to 2.6 eV narrower than the measured band gap."}}, "run_times": {"this_property": ["HSE06 single point with band energies, 2 runs (18 atoms, 12 k-points): 29 s (bands at 5 k-points) and 41 s (bands at 1 k-point) on 16 vCPUs.", "HSE06+SOC single point with band energies (18 atoms, 12 k-points, bands at 1 k-point): 1.9 min on 32 vCPUs (Intel Xeon).", "Together these used 78 vCPU-minutes."]}}